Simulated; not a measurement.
{"formula": "FrRbSb3", "space_group": "Fmmm", "property": "refractive index and optical absorption", "method": {"name": "r²SCAN+rVV10 by independent particles, moved to HSE06's gap, without excitons, local fields, phonons or spin–orbit coupling", "program": "dft", "known_error": "In our tests on 54 crystals with direct gaps over 1.2 eV, it missed the refractive index measured below the gap by 3% on average, while Abbe numbers were about a quarter too high, and absorption near the edge was often only half the measured."}, "notes": ["Local fields, which are strong in a molecule or a molecular ion, would lower the index most along its bonds, and can halve the birefringence. If p, d or f levels of Sb form a band edge, spin–orbit coupling mixes them, which can brighten a weak or forbidden transition, though not one that parity forbids, and can shrink the spread between polarisations.", "Coordinates of k are in the reciprocal axes of the conventional cell.", "The remaining notes are on the crystal's structure and ground state.", "Nearly all the compounds of Fr from which the hull is built are copies of like elements' compounds, so a missing competing phase is likelier than usual."], "caution": "Some of these results are doubtful; see the notes after them.", "structure": {"cell": {"a": 9.247, "b": 11.248, "c": 17.504}, "sites": [["Fr", "8f", 0.25, 0.25, 0.25], ["Rb", "8h", 0, 0.2395, 0], ["Sb", "8i", 0, 0, 0.1552], ["Sb", "16n", 0.2647, 0, 0.0794]], "relaxed_in": "r²SCAN+rVV10", "starting_structure": "a guess, made by putting other elements into another crystal's structure, with its cell estimated from like compounds, by learned potentials and a fit to DFT's volumes"}, "values": {"refractive_index_at_long_wavelengths": 3.29, "electronic_permittivity": 11.3, "refractive_index_at_589_nm": 2.83, "refractive_index_at_589_nm_by_polarisation": {"along a": 3.46, "along b": 2.3, "along c": 2.73}, "birefringence_at_long_wavelengths": 1.794, "birefringence_at_589_nm": 1.159, "abbe_number": null, "onset_of_direct_absorption_at_1_per_μm_eV": 0.4, "onset_above_band_gap_eV": 0.05, "onset_of_direct_absorption_at_10_per_μm_eV": 1.09, "direct_absorption_at_589_nm_per_μm": 10, "efficiency_of_an_ideal_solar_cell_0.5_μm_thick_by_direct_absorption_percent": 6.6}, "ground_state": {"method": "r²SCAN+rVV10", "program": "dft", "energy_above_hull_meV_per_atom": 24, "magnetic_order": "none"}, "notes_on_the_results": {"notes": ["Every transition is moved up by 0.10 eV, which makes the least direct gap 0.34 eV, as in HSE06. That is also its band gap.", "The transition across r²SCAN+rVV10's least direct gap, at the zone-boundary point k = (0, 1, 0), is weak: its Kane energy 2|p|²/m is 0.52 eV, as a mean over polarisations (1.6 along a, 0.00 along b and 0.00 along c). The first transition at that point whose mean Kane energy is 1 eV or more lies 2.10 eV higher.", "Some polarisation reaches 1 per μm at 0.35 eV, and at 1.02 eV all of them do, a spread of 0.67 eV. By axis, it is first reached at 0.35 eV along a, 0.72 eV along b and 1.02 eV along c.", "Up to 7 eV, the mean ε₂, smoothed by 0.1 eV, has peaks of 12 at 1.3 eV, 6.6 at 2.7 eV and 9.4 at 4.5 eV.", "Light of 589 nm lies above the direct gap, so the index there is the real part of a complex one, which we haven't tested and which can change fast with the wavelength. The mean index rises by 0.3320 from 656 to 486 nm, for an Abbe number of 5.5, which doesn't count, since the crystal absorbs at or near those wavelengths.", "The mean indices, the absorption, its onsets and the efficiency are from n and k averaged over the three principal polarisations, whose permittivities are the eigenvalues of the complex tensor. The electronic permittivity is the mean of those eigenvalues in the static limit, and so needn't be the mean index squared. At 589 nm the three polarisations have indices of 2.30, 2.73 and 3.46, and coefficients 4πk/λ of 2.1, 2.2 and 26 per μm. Where the polarisations differ much, a real film or powder can be far from their mean, depending on its grains' size and orientation.", "Sunlight (AM1.5G) offers 68.0 mA/cm² above the band gap of 0.34 eV, of which a film 500 nm thick on a mirror, with no reflection at its front, absorbs 65.3. With only the radiative loss of a perfect absorber with that gap, a film's efficiency would be 6.6%.", "The onsets share the error of HSE06's gap. In our tests on 27 semiconductors to which it gave under 1 eV, HSE06 missed the measured gap by 0.2 eV on average.", "The remaining notes are on the crystal's structure and ground state.", "In r²SCAN+rVV10, a gap as narrow as this crystal's is often half the real one, or less."]}, "run_times": {"this_property": ["HSE06 single point with band energies, 2 runs (10 atoms, 45 k-points): 31 s (bands at 7 k-points) and 33 s (bands at 4 k-points) on 32 vCPUs (Intel Xeon).", "r²SCAN+rVV10 single point with independent-particle optics, 2 runs (10 atoms, 75 k-points): 83 s (1 k-point for the optics, 15 empty bands) and 17 min (75 empty bands, k·p interpolation between the k-points) on 4 vCPUs (Intel Xeon).", "Together these used 1.8 vCPU-hours."]}}